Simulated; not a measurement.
{"formula": "Ba2MnTe2F2", "space_group": "P-4m2", "property": "electric field gradients and quadrupole couplings", "method": {"name": "r²SCAN+rVV10", "program": "dft", "known_error": "In our tests on 74 crystals, none a known magnet or with a U, 83 quadrupole couplings lay typically 10% from the measured ones, but small ones can be far off, and in four salts with nearly degenerate d orbitals Fe's Mössbauer splittings were mostly 1.6 to 3 times too large."}, "notes": ["The gradients are for atoms at rest. Vzz is the tensor's principal value of largest size. A coupling is the size of eQVzz/h, for the isotope's tabulated quadrupole moment Q (Stone, IAEA, INDC(NDS)-0833, 2021). A site's number counts its element's sites in the structure's order.", "Spin–orbit coupling is left out, which can move the gradients at and beside Te. In our tests it moved some heavy elements' by next to nothing, and Bi's in Bi₂Se₃ by over half.", "The gradients are those of the magnetic state, whose order, uneven filling of the orbitals or slight distortion can give a site a gradient or an asymmetry that the structure's symmetry forbids. Where it makes a site's atoms differ, the largest is given. An NQR line leaves out the hyperfine field of that order, which would split it.", "The remaining notes are on the crystal's structure and ground state.", "Without a U, the gap in r²SCAN+rVV10 of a compound with moments on an open d shell can be several times too narrow.", "r²SCAN+rVV10 can choose the wrong magnetic order, or give one to a crystal that really has none."], "caution": "Some of these results are doubtful; see the notes after them.", "structure": {"cell": {"a": 4.446, "c": 9.55}, "sites": [["Ba", "2g", 0, 0.5, 0.3496], ["Mn", "1a", 0, 0, 0], ["Te", "2g", 0, 0.5, 0.8341], ["F", "1c", 0.5, 0.5, 0.5], ["F", "1d", 0, 0, 0.5]], "relaxed_in": "r²SCAN+rVV10", "starting_structure": "a calculated one from the Open Quantum Materials Database"}, "values": {"sites": {"Ba": {"Vzz_1e21_V_per_m2": 4.89, "asymmetry": 0.52, "isotope": "137Ba", "quadrupole_coupling_size_MHz": 27.9, "highest_NQR_line_MHz": 14.6}, "Mn": {"Vzz_1e21_V_per_m2": 0.43, "asymmetry": 0.0, "Vzz_axis": "along c", "isotope": "55Mn", "quadrupole_coupling_size_MHz": 3.44, "highest_NQR_line_MHz": 1.03}, "Te": {"Vzz_1e21_V_per_m2": 15.2, "asymmetry": 0.99}, "F1": {"Vzz_1e21_V_per_m2": -0.119, "asymmetry": 0.0}, "F2": {"Vzz_1e21_V_per_m2": 0.2, "asymmetry": 0.0}}}, "ground_state": {"method": "r²SCAN+rVV10", "program": "dft", "energy_above_hull_meV_per_atom": 0, "magnetic_order": "antiferromagnetic"}, "notes_on_the_results": {"notes": ["By Löwdin's projections, Mn's d orbitals hold 5.40 electrons, and dxy + dx²−y² − (dxz + dyz)/2 − dz² is 0.00, with z along the axis of Vzz. These counts move charge from anions to cations, so they compare only between sites with like neighbours, and to about 0.03 electron. A positive imbalance makes Vzz more positive, but uneven p orbitals, which aren't counted, often outweigh it.", "Where the asymmetry is near 1, Vzz's sign and axis say little."]}, "run_times": {"this_property": ["r²SCAN+rVV10 single point with electric field gradients (14 atoms, 100 k-points, spin-polarised): 26 s on 16 vCPUs (AMD EPYC).", "r²SCAN+rVV10 single point (14 atoms, 100 k-points, spin-polarised): 32 s on 16 vCPUs (AMD EPYC).", "Together these used 15 vCPU-minutes."]}}